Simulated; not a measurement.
{"formula": "Mg2Sn3O8", "space_group": "P6_3mc", "property": "surface energy and band edges", "of": {"face": "(1 0 -1 2)", "terminations": ["O, with Sn at 0.34 Å beneath it as cut", "O, with 2 O at 0.60 Å beneath it as cut"]}, "method": {"name": "r²SCAN on a slab", "program": "dft"}, "notes": ["The cut parts a slightly buckled plane of atoms, and a face that ends in the whole plane can have very different values.", "The cut breaks 7.8 Sn–O (2.09 to 2.14 Å) and 5.6 Mg–O (2.02 to 2.19 Å) bonds per nm², for the two new faces together.", "The slab's two sides differ, so its energy and stress are their means, and any pair of numbers is in the order of the terminations.", "The slab is bare and stoichiometric. A learned potential (PET-OMat) chose its cut.", "The values leave out spin–orbit coupling.", "The remaining notes are on the crystal's structure and ground state.", "The gap in r²SCAN is typically 20 to 30% too narrow, by our tests."], "caution": "Some of these results are doubtful; see the notes after them.", "structure": {"cell": {"a": 6.245, "c": 9.33}, "sites": [["Mg", "2b", "1/3", "2/3", 0], ["Mg", "2b", "1/3", "2/3", 0.3733], ["Sn", "6c", 0.1644, 0.8356, 0.6597], ["O", "2a", 0, 0, 0.0455], ["O", "2b", "1/3", "2/3", 0.7798], ["O", "6c", 0.1692, 0.8308, 0.2618], ["O", "6c", 0.4817, 0.5183, 0.5326]], "relaxed_in": "r²SCAN", "starting_structure": "a calculated one from the Materials Project", "slab": {"atoms": 130, "thickness_A": 17.7, "surface_cell": {"a": 6.24, "b": 14.28, "gamma": 90.0}}}, "values": {"mean_surface_energy_J_per_m2": null, "ionisation_energy_eV": null, "electron_affinity_eV": null}, "ground_state": {"method": "r²SCAN", "program": "dft", "energy_above_hull_meV_per_atom": 67, "magnetic_order": "none"}, "notes_on_the_results": {"notes": ["As cut, the slab has an electric field inside, from a polar cut or from charge that passes between its sides, and it wasn't relaxed. Another termination of this face needn't have one. Such a field tilts a slab's levels, and makes its energy depend on its thickness. So its figures are unreliable, and none is given as a value.", "The remaining notes are on the crystal's structure and ground state.", "Learned potentials relaxed some other structures of this formula and put them higher, and DFT didn't calculate them, so one may still be lower."], "on_the_method": {"known_error": "None applies, since it gives no value."}}, "run_times": {"this_property": ["The learned potential PET-OMat, first guess at the structure, which DFT may not use (26 atoms): 8 s on 4 vCPUs (Intel Xeon).", "The learned potential PET-OMat, screening and relaxations of candidate slabs, 7 runs: from 10 s (at most 128 atoms) to 5.2 min (at most 200 atoms, 1 face) on 16 vCPUs, summing to 20 min.", "r²SCAN single point, 13 runs: from 14 s (26 atoms, 72 k-points) to 8.4 min (156 atoms, 27 k-points, cell with vacuum) on 16 vCPUs (AMD EPYC), summing to 28 min.", "r²SCAN single point, 4 runs (26 atoms): from 9 s (48 k-points) to 29 s (72 k-points) on 4 vCPUs (AMD EPYC), summing to 85 s.", "r²SCAN single point, 2 runs (26 atoms): 2.1 min (567 k-points) and 5.5 min (684 k-points) on 4 vCPUs (Intel Xeon).", "r²SCAN single point (26 atoms, 675 k-points): 7 s on one H100 GPU.", "r²SCAN relaxation in a fixed cell, 4 runs (cell with vacuum): from 48 s (104 atoms, 4 k-points, 5 steps) to 1.9 min (234 atoms, 2 k-points, 5 steps) on 16 vCPUs (AMD EPYC), summing to 5.8 min.", "r²SCAN single point with band energies, 2 runs (6 k-points, bands at 12 k-points, cell with vacuum): 3.0 min (156 atoms) and 8.9 min (234 atoms) on 16 vCPUs (AMD EPYC).", "r²SCAN single point with band energies (26 atoms, 48 k-points, bands at 1 k-point): 10 s on 4 vCPUs (AMD EPYC).", "HSE06 single point (26 atoms, 48 k-points): 35 s on 16 vCPUs (AMD EPYC).", "HSE06 single point, 2 runs (cell with vacuum): 3.3 min (104 atoms, 4 k-points) and 3.9 min (156 atoms, 2 k-points) on 16 vCPUs (AMD EPYC).", "Together these used 20 vCPU-hours and 7 s of an H100.", "These runs were for 5 cuts of its faces together."]}}